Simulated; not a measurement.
{"formula": "YB4", "space_group": "P4/mbm", "property": "Bader charges", "method": {"name": "r²SCAN, with Bader's analysis of the density", "program": "our DFT code", "known_error": "In our tests on over 100 crystals, our DFT code's and VASP's mean charges of an element differed by 0.01 e in the median, and by about 0.3 e at most, in perchlorates, where our DFT code's match a calculation with all the electrons."}, "notes": ["Sites are numbered by element in the order of the structure's list, and are given only where an element's atoms differ by 0.05 e or more.", "A Bader charge is not an oxidation state: in a salt it's usually smaller, and in an alloy it also counts how the atoms share the space.", "Our own script averages the atoms' charges, and gives any maximum of the density on a bond between two like atoms of a non-metal or metalloid to those atoms.", "Electrons between the atoms, as in an electride, count as an atom's unless the density has a maximum there."], "values": {"mean_charges_e": {"Y": 1.79, "B": -0.45}, "charges_of_unlike_sites_e": {"B1": -0.47, "B2": -0.34, "B3": -0.49}, "mean_basin_volumes_Å3": {"Y": 13.9, "B": 9.2}}, "structure": {"cell": {"a": 7.103, "c": 4.018}, "sites": [["Y", "4g", 0.182, 0.682, 0], ["B", "4e", 0, 0, 0.2032], ["B", "4h", 0.4127, 0.9127, 0.5], ["B", "8j", 0.0385, 0.1757, 0.5]], "relaxed_in": "r²SCAN", "starting_structure": "a calculated one from the Materials Project"}, "ground_state": {"method": "r²SCAN", "program": "our DFT code", "energy_above_hull_meV_per_atom": 0, "magnetic_order": "none"}, "run_times": {"this_property": ["Our DFT code, r²SCAN single point with Bader charges (20 atoms, 432 k-points): 17 s on 16 vCPUs (AMD EPYC)."]}}